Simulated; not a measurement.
{"material": "amorphous SiO₂/largely crystalline HfO₂ with an oxide layer of 75% Dy and 25% Tl", "family": "dipole layers between amorphous silica and largely crystalline hafnia", "design": {"dopant": "Tl", "codopant": "Dy", "share": 75}, "added_cations_1e14_per_cm2": {"Dy": 5.44, "Tl": 1.81}, "method": "Learned potentials made this structure. NEP89 quenched the two films, and PET-MAD relaxed them, and then, with every mass set to 25 u, melted the middle of the stack at 5000 K, held it at 3200 K for 4.5 ps, cooled it to 1400 K in 9 ps and then to 100 K, and relaxed it. r²SCAN in our DFT code at 500 eV (PAW, Γ point, dipole correction) then relaxed it for up to 12 steps, towards 0.12 eV/Å. Atoms tagged 0 stayed where the potentials put them, and those tagged 2 moved as one body. The undoped stacks' and crystalline oxides' values were calculated beforehand in our DFT code, with the same PAW files. A threshold shift is the vacuum step of a blank, which is the same stack with a layer of HfO₂, less this stack's. The learned potential is poor for open 4f shells, so it melted Y in place of Dy, and only the DFT relaxation tells the two apart. There Dy is trivalent, with its 4f electrons held in the core, so their levels are left out of the gap.", "check_against_measurements": "This method missed its check: for six elements, differences between mean shifts were 0.32 V off, where 0.25 was allowed and predicting no change gives 0.44. That supports a large change's direction, and not its size. The other quantities are unchecked. Measured with Dy alone, in other stacks: about −0.25 V from a 1 nm cap, of which an unknown share reached the interface (Van Elshocht et al., Journal of Vacuum Science and Technology B 27, 209, 2009). No measured shift was compared for Tl.", "limits": "There is no silicon channel, gate metal or fixed charge, and the layer was put at the interface by hand. The potentials have no explicit long-range electrostatics. PET-MAD's energies favour large dipoles more than r²SCAN's do, so it probably exaggerates differences between layers. The slab's free faces can set its gap. The melt's height is fixed by an assumed volume for each oxide, which the added thickness mostly repeats.", "note": "This is one small glass. Its step scatters from glass to glass by 0.6 to 1.2 V, depending on the layer, so only the mean of many is a prediction. A state's shares are as our DFT code divides it among the atoms, and another division would give other shares.", "caution": "Some of these results are doubtful; see the notes after them.", "zero_of_the_shifts": "The blank only adds HfO₂ to HfO₂, which should shift nothing, yet its vacuum step lies 0.26 ± 0.05 V from that of the stack with no layer, for an unknown cause. So the zero of these shifts is unsure by about that much, and those from the blank were mostly more negative than the measured ones.", "threshold_shift_of_all_cells_V": {"mean": -0.504, "standard_error": 0.078, "cells": 124, "mean_from_the_stack_with_no_layer": -0.222}, "r2SCAN": {"vacuum_step_hafnia_less_silica_eV": -1.922, "slab_gap_eV": 3.554, "highest_filled_state_shares": {"Si": 0.04, "O": 0.95, "Hf": 0.0, "Dy": 0.01, "Tl": 0.0}, "lowest_empty_state_shares": {"Si": 0.0, "O": 0.4, "Hf": 0.6, "Dy": 0.0, "Tl": 0.0}, "threshold_shift_V": 0.414, "largest_force_left_eV_per_angstrom": 0.114, "dopants": {"Dy": {"effective_coordination_number": 4.93, "oxygen_bond_angstrom": 2.249, "share_of_its_oxygens_on_Si": 0.62, "share_of_its_oxygens_on_Hf": 0.5}, "Tl": {"effective_coordination_number": 5.54, "oxygen_bond_angstrom": 2.886, "share_of_its_oxygens_on_Si": 1.0, "share_of_its_oxygens_on_Hf": 0.17}}, "Si_O_Si_bridges": 38, "oxygens_on_one_Si": 20, "O_O_bonds": 0}, "structure_from_the_learned_potentials": {"cell_angstrom": [10.5, 10.5, 29.0], "elements": "Si O O O O O O Si O Si O O Si O Si Si O O O O O O O Si O Si Si Si O Si O O Si O Si O O O Si Si O O O O O O Si Si O O O O O O Si Si O O O O O Si Si O O O O Si O Si O Si O Hf Hf O Hf Hf Hf O O Hf Hf O O Hf Hf O Hf O O O O O O O Hf O Hf Hf O O O Hf O O O O O O Hf O O Hf O O O Hf O O O Hf O O O Hf O Hf O O O O O O O Hf Hf O Hf Hf O O O O O Dy Dy O Dy O O O O O Tl Dy O O Dy Tl Dy O", "tags": "000101010101000101100110101010011100000101101001111000110010110010111110122221212221221211212122211112212211221111111222222112211121212112212111111111111111111111", "positions_angstrom": [[4.192, 7.309, 6.18], [10.113, 2.678, 6.856], [5.676, 0.878, 5.058], [4.564, 4.708, 11.908], [7.445, 2.252, 6.563], [3.287, 9.141, 12.694], [2.158, 2.069, 6.334], [3.92, 9.473, 11.141], [2.629, 6.923, 5.952], [1.408, 2.374, 12.559], [1.363, 6.406, 8.28], [2.5, 5.63, 10.566], [7.486, 5.762, 8.514], [6.693, 7.176, 8.401], [5.198, 10.013, 5.877], [8.839, 0.182, 9.701], [8.448, 8.192, 6.313], [7.716, 5.094, 9.929], [10.494, 4.989, 10.32], [10.499, 6.681, 5.912], [5.989, 3.708, 5.19], [3.866, 3.38, 9.788], [0.669, 7.574, 10.422], [3.377, 1.341, 7.13], [0.707, 9.293, 12.303], [1.363, 6.176, 6.652], [1.883, 9.813, 13.326], [5.959, 2.256, 5.94], [4.862, 0.237, 11.375], [1.162, 3.162, 7.016], [6.44, 9.789, 6.898], [10.026, 4.975, 17.894], [1.048, 6.081, 9.845], [10.394, 10.189, 9.949], [8.837, 1.728, 7.16], [5.156, 6.067, 5.82], [8.263, 9.516, 8.716], [6.666, 4.734, 7.56], [5.213, 7.354, 9.018], [0.945, 1.97, 17.997], [4.788, 8.552, 5.273], [6.965, 3.35, 11.824], [4.879, 5.838, 9.528], [4.737, 2.256, 7.04], [8.115, 0.646, 11.039], [1.644, 3.34, 8.571], [6.424, 5.077, 5.966], [6.139, 5.584, 15.239], [6.991, 6.891, 15.695], [5.393, 2.906, 13.739], [10.302, 2.687, 12.559], [8.926, 6.031, 7.83], [8.643, 1.626, 8.768], [3.774, 10.405, 6.546], [5.848, 4.11, 12.734], [0.09, 5.725, 16.527], [4.245, 7.67, 7.777], [7.83, 5.786, 5.465], [4.824, 8.34, 10.286], [1.404, 4.589, 6.329], [10.065, 4.943, 15.198], [0.931, 9.156, 10.688], [8.938, 6.659, 6.32], [8.978, 0.225, 6.548], [1.535, 9.338, 14.814], [2.813, 1.052, 8.627], [2.055, 3.48, 13.567], [2.57, 2.424, 9.554], [1.879, 2.212, 10.991], [3.956, 4.882, 10.416], [2.475, 9.544, 10.334], [8.029, 9.513, 7.106], [8.445, 2.38, 16.594], [9.578, 1.46, 23.516], [4.331, 9.293, 22.415], [0.832, 7.854, 23.939], [6.079, 1.458, 23.516], [2.601, 4.489, 19.685], [9.578, 6.709, 23.515], [3.258, 6.329, 19.355], [2.58, 8.177, 22.122], [7.828, 9.296, 22.418], [2.58, 6.706, 23.512], [6.23, 9.367, 18.041], [0.826, 5.413, 23.881], [0.83, 4.043, 22.413], [9.664, 5.54, 19.812], [7.824, 5.416, 23.888], [2.192, 7.869, 19.905], [0.998, 9.654, 20.29], [7.83, 2.608, 23.942], [1.054, 2.608, 16.52], [6.08, 2.928, 22.127], [3.967, 9.268, 20.224], [7.831, 7.857, 23.942], [4.329, 7.854, 23.941], [7.828, 4.046, 22.416], [9.924, 7.233, 16.562], [6.228, 5.398, 19.686], [6.248, 0.12, 19.666], [7.855, 9.411, 20.308], [2.58, 2.926, 22.121], [4.327, 2.605, 23.94], [4.994, 9.993, 16.587], [7.825, 0.167, 23.891], [9.568, 0.207, 21.931], [2.31, 8.239, 17.984], [7.887, 1.29, 19.821], [0.832, 2.604, 23.94], [2.575, 0.202, 21.93], [9.551, 10.481, 19.65], [5.546, 6.551, 18.215], [7.924, 1.932, 14.09], [6.563, 2.249, 15.527], [4.44, 4.103, 20.304], [9.304, 9.476, 17.988], [1.18, 0.356, 18.101], [0.83, 9.292, 22.414], [9.578, 8.181, 22.127], [6.075, 0.206, 21.93], [0.826, 0.164, 23.883], [4.329, 4.044, 22.414], [2.576, 5.452, 21.929], [8.009, 4.162, 20.186], [6.35, 5.432, 13.587], [6.08, 6.706, 23.515], [6.074, 5.455, 21.929], [3.726, 6.653, 17.243], [0.727, 4.239, 20.337], [3.764, 0.461, 17.819], [4.33, 0.163, 23.886], [1.75, 5.84, 16.442], [6.08, 8.179, 22.127], [3.414, 4.322, 17.808], [9.567, 5.456, 21.93], [4.581, 2.594, 18.227], [7.983, 2.744, 18.469], [9.579, 2.93, 22.127], [2.58, 1.457, 23.513], [2.84, 0.373, 19.636], [4.329, 5.412, 23.885], [7.924, 6.564, 19.395], [6.226, 3.847, 18.443], [0.47, 7.002, 19.935], [10.032, 2.029, 18.841], [9.772, 2.825, 14.849], [7.711, 7.778, 17.611], [1.821, 0.949, 13.277], [2.953, 3.806, 15.555], [5.904, 0.314, 15.051], [4.243, 8.261, 16.213], [4.5, 5.588, 15.569], [4.496, 2.468, 16.242], [4.597, 1.386, 19.984], [2.106, 6.31, 13.152], [8.922, 3.54, 10.704], [6.326, 1.455, 17.849], [2.243, 2.41, 19.012], [6.521, 1.167, 12.478], [8.808, 6.84, 13.857], [0.725, 9.044, 16.78], [6.789, 4.246, 15.82]]}, "structure_after_r2SCAN": {"cell_angstrom": [10.5, 10.5, 29.0], "elements": "Si O O O O O O Si O Si O O Si O Si Si O O O O O O O Si O Si Si Si O Si O O Si O Si O O O Si Si O O O O O O Si Si O O O O O O Si Si O O O O O Si Si O O O O Si O Si O Si O Hf Hf O Hf Hf Hf O O Hf Hf O O Hf Hf O Hf O O O O O O O Hf O Hf Hf O O O Hf O O O O O O Hf O O Hf O O O Hf O O O Hf O O O Hf O Hf O O O O O O O Hf Hf O Hf Hf O O O O O Dy Dy O Dy O O O O O Tl Dy O O Dy Tl Dy O", "tags": "000101010101000101100110101010011100000101101001111000110010110010111110122221212221221211212122211112212211221111111222222112211121212112212111111111111111111111", "positions_angstrom": [[4.192, 7.309, 6.18], [10.113, 2.678, 6.856], [5.676, 0.878, 5.058], [4.578, 4.731, 11.843], [7.445, 2.252, 6.563], [3.308, 9.303, 12.546], [2.158, 2.069, 6.334], [3.916, 9.511, 10.976], [2.629, 6.923, 5.952], [1.455, 2.385, 12.397], [1.363, 6.406, 8.28], [2.471, 5.618, 10.544], [7.486, 5.762, 8.514], [6.693, 7.176, 8.401], [5.198, 10.013, 5.877], [8.907, 0.158, 9.653], [8.448, 8.192, 6.313], [7.714, 5.106, 9.937], [10.468, 4.947, 10.262], [10.499, 6.681, 5.912], [5.989, 3.708, 5.19], [3.864, 3.389, 9.758], [0.597, 7.551, 10.389], [3.377, 1.341, 7.13], [0.72, 9.401, 12.124], [1.363, 6.176, 6.652], [1.875, 9.868, 13.167], [5.959, 2.256, 5.94], [4.823, 0.309, 11.093], [1.162, 3.162, 7.016], [6.44, 9.789, 6.898], [10.536, 4.557, 17.537], [1.017, 6.059, 9.831], [10.474, 10.191, 9.758], [8.837, 1.728, 7.16], [5.156, 6.067, 5.82], [8.263, 9.516, 8.716], [6.666, 4.734, 7.56], [5.213, 7.354, 9.018], [1.151, 1.533, 17.642], [4.788, 8.552, 5.273], [6.826, 3.099, 11.511], [4.854, 5.837, 9.485], [4.737, 2.256, 7.04], [8.223, 0.505, 11.032], [1.644, 3.34, 8.571], [6.424, 5.077, 5.966], [6.412, 5.366, 14.893], [7.226, 6.694, 15.312], [5.35, 2.86, 13.586], [10.364, 2.712, 12.352], [8.926, 6.031, 7.83], [8.643, 1.626, 8.768], [3.774, 10.405, 6.546], [5.874, 3.961, 12.484], [0.408, 5.398, 16.173], [4.245, 7.67, 7.777], [7.83, 5.786, 5.465], [4.871, 8.327, 10.288], [1.404, 4.589, 6.329], [10.324, 4.647, 14.868], [0.945, 9.13, 10.535], [8.938, 6.659, 6.32], [8.978, 0.225, 6.548], [1.584, 9.227, 14.594], [2.813, 1.052, 8.627], [2.209, 3.495, 13.28], [2.598, 2.415, 9.509], [1.94, 2.026, 10.903], [3.924, 4.892, 10.363], [2.496, 9.415, 10.15], [8.029, 9.513, 7.106], [8.63, 2.041, 16.301], [9.805, 0.918, 23.091], [4.557, 8.751, 21.99], [1.059, 7.312, 23.514], [6.306, 0.916, 23.091], [2.792, 4.048, 19.206], [9.805, 6.167, 23.09], [3.515, 5.872, 18.89], [2.807, 7.634, 21.697], [8.055, 8.754, 21.993], [2.807, 6.164, 23.087], [6.444, 8.944, 17.556], [1.053, 4.871, 23.456], [1.056, 3.5, 21.988], [9.938, 5.035, 19.396], [8.051, 4.874, 23.463], [2.47, 7.37, 19.539], [1.206, 9.119, 19.885], [8.057, 2.066, 23.517], [1.234, 2.179, 16.186], [6.307, 2.386, 21.701], [4.261, 8.759, 19.835], [8.057, 7.315, 23.517], [4.556, 7.312, 23.516], [8.055, 3.504, 21.991], [10.136, 6.842, 16.303], [6.447, 4.934, 19.24], [6.424, -0.421, 19.259], [8.067, 8.852, 19.861], [2.806, 2.384, 21.696], [4.554, 2.063, 23.515], [5.276, 9.736, 16.115], [8.051, -0.375, 23.465], [9.794, -0.335, 21.506], [2.616, 7.938, 17.678], [8.077, 0.753, 19.528], [1.059, 2.062, 23.515], [2.802, -0.34, 21.505], [9.766, 10.016, 19.281], [5.794, 6.138, 17.805], [8.047, 1.937, 13.748], [6.822, 2.049, 15.258], [4.615, 3.606, 19.857], [9.496, 9.108, 17.581], [1.393, -0.078, 17.77], [1.057, 8.75, 21.989], [9.805, 7.639, 21.702], [6.302, -0.336, 21.505], [1.053, -0.378, 23.458], [4.556, 3.502, 21.988], [2.803, 4.91, 21.504], [8.247, 3.647, 19.786], [6.656, 5.182, 13.26], [6.306, 6.164, 23.09], [6.3, 4.913, 21.504], [3.979, 6.392, 16.814], [0.954, 3.694, 19.93], [4.016, -0.005, 17.45], [4.557, -0.379, 23.461], [2.048, 5.664, 16.044], [6.307, 7.637, 21.702], [3.612, 3.832, 17.348], [9.794, 4.914, 21.504], [4.764, 2.114, 17.914], [8.166, 2.219, 18.213], [9.806, 2.388, 21.702], [2.806, 0.915, 23.088], [3.055, -0.156, 19.213], [4.556, 4.87, 23.46], [8.184, 6.0, 18.931], [6.431, 3.364, 18.055], [0.772, 6.458, 19.597], [10.226, 1.557, 18.493], [10.012, 2.542, 14.616], [7.976, 7.388, 17.259], [1.718, 1.005, 13.298], [3.452, 3.41, 15.079], [6.212, 0.1, 14.559], [4.45, 8.017, 15.773], [4.756, 5.342, 15.162], [4.754, 1.904, 15.92], [4.787, 0.879, 19.627], [2.504, 6.361, 13.193], [8.905, 3.476, 10.617], [6.54, 0.97, 17.548], [2.476, 1.932, 18.641], [6.527, 0.976, 12.294], [9.086, 6.569, 13.414], [0.93, 8.631, 16.497], [6.993, 4.038, 15.562]]}, "notes_on_the_results": {"known_limit": "Where our DFT code holds a lanthanide's 4f shell in the core, it uses pslibrary's PAW files with an added f projector. That projector was set by agreement with VASP, so a repeat in VASP isn't wholly independent. "}, "run_times": ["melt and quench of 2 cells with the learned potential PET-MAD, 64 runs (162 atoms): 2,609 to 7,715 s each on 4 vCPUs (AMD EPYC, Intel Xeon).", "r²SCAN relaxation in our DFT code, 124 runs (162 atoms): 99 to 851 s each on 16 vCPUs (AMD EPYC, Intel Xeon).", "HSE06 single point in our DFT code, 4 runs (162 atoms): 441 to 795 s each on 16 vCPUs (AMD EPYC, Intel Xeon)."]}